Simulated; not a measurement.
{"formula": "KPb2Cl5", "space_group": "P2_1/c", "property": "the band gap as a Kohn–Sham gap plus an explicit derivative discontinuity", "method": {"name": "the GLLB-SC potential, starting from the crystal as relaxed in r²SCAN+rVV10", "program": "GPAW 26.7.0", "run_in": "GLLB-SC", "in_general": "Kuisma and colleagues' potential (2010) models exact exchange, and jumps when an electron is added. It runs self-consistently on the ground state's structure, in any antiferromagnetic order, without spin–orbit coupling. Against measured gaps (Tran and Blaha's list, 2017), at measured cells, ours err by 0.35 eV without bias for 29 common s–p semiconductors. They average 0.8 eV too high for 19 wide-gap insulators, and 0.9 too low for four copper(I) compounds. GPAW gives the levels and the discontinuity, and our own scripts find the band edges. Any check in JDFTx uses pseudopotentials from an atomic solver of our own, since it can't read GPAW's files."}, "structure": {"cell": {"a": 8.81, "b": 7.871, "c": 12.409, "beta": 89.98}, "sites": [["K", "4e", 0.0088, 0.0513, 0.3302], ["Pb", "4e", 0.2449, 0.5689, 0.4931], ["Pb", "4e", 0.5065, 0.0124, 0.3248], ["Cl", "4e", 0.0422, 0.1786, 0.0843], ["Cl", "4e", 0.2638, 0.6891, 0.7222], ["Cl", "4e", 0.2702, 0.156, 0.8113], ["Cl", "4e", 0.2747, 0.5386, 0.9988], ["Cl", "4e", 0.4571, 0.1671, 0.0978]], "relaxed_in": "r²SCAN+rVV10", "starting_structure": "a measured one from the Crystallography Open Database"}, "values": {"band_gap_in_GLLB-SC_in_eV": 5.91, "excess_of_the_least_direct_gap_over_the_band_gap_in_GLLB-SC_in_eV": 0.11}, "notes_on_the_results": {"notes": ["Band gap in GLLB-SC, by GPAW, on the structure that r²SCAN+rVV10 gave: 5.91 eV, indirect, from Γ to a point near k = (0.08, 0.4, 0.32). The least direct gap is 6.03 eV, at a point near k = (0.06, 0.24, 0.13). Here k is in the reciprocal axes of the conventional cell.", "The Kohn–Sham levels lie 4.27 eV apart, and the derivative discontinuity raises the empty ones by 1.65 eV.", "Band gap in r²SCAN+rVV10 itself, by our DFT code in the ground state: 4.03 eV, indirect, from Γ to a point near k = (0.06, 0.39, 0.33)."]}, "run_times": {"this_calculation": ["GPAW, GLLB-SC ground state and band-edge search (32 atoms, 18 k-points): 2.5 h on 16 vCPUs (AMD EPYC)."]}}